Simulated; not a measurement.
{"formula": "YbCrSb3", "space_group": "Pbcm", "property": "electric field gradients and quadrupole couplings", "method": {"name": "r²SCAN", "program": "dft", "known_error": "In our tests on 74 crystals, none a known magnet or with a U, 83 quadrupole couplings lay typically 10% from the measured ones, but small ones can be far off, and in four salts with nearly degenerate d orbitals Fe's Mössbauer splittings were mostly 1.6 to 3 times too large."}, "notes": ["The gradients are for atoms at rest. Vzz is the tensor's principal value of largest size. A coupling is the size of eQVzz/h, for the isotope's tabulated quadrupole moment Q (Stone, IAEA, INDC(NDS)-0833, 2021). A site's number counts its element's sites in the structure's order.", "Spin–orbit coupling is left out, which can move the gradients at and beside Yb and Sb. In our tests it moved some heavy elements' by next to nothing, and Bi's in Bi₂Se₃ by over half.", "The gradients are those of the magnetic state, whose order, uneven filling of the orbitals or slight distortion can give a site a gradient or an asymmetry that the structure's symmetry forbids. Where it makes a site's atoms differ, the largest is given. An NQR line leaves out the hyperfine field of that order, which would split it.", "The remaining notes are on the crystal's structure and ground state.", "r²SCAN binds trivalent Yb too weakly, by about 0.6 eV for each Yb atom beyond its usual error, and divalent YbCl₂ by 0.4, in our tests against measurement. r²SCAN puts the magnetic metals Cr, Fe and Co too low in energy beside many of their compounds, so one that has been made can seem unstable, most of all where that element is among its competing phases.", "r²SCAN can give a metal moments that are too large, or that the real one lacks, and can choose the wrong order."], "caution": "Some of these results are doubtful; see the notes after them.", "values": {"sites": {"Yb": {"Vzz_1e21_V_per_m2": null}, "Cr": {"Vzz_1e21_V_per_m2": -0.59, "asymmetry": 0.67, "isotope": "53Cr", "quadrupole_coupling_size_MHz": 2.15, "highest_NQR_line_MHz": 1.15}, "Sb1": {"Vzz_1e21_V_per_m2": -39.0, "asymmetry": 0.06, "Vzz_axis": "along a", "isotope": "121Sb", "quadrupole_coupling_size_MHz": 511, "highest_NQR_line_MHz": 153}, "Sb2": {"Vzz_1e21_V_per_m2": 30.0, "asymmetry": 0.07, "Vzz_axis": "towards a neighbouring Sb", "isotope": "121Sb", "quadrupole_coupling_size_MHz": 394, "highest_NQR_line_MHz": 118}, "Sb3": {"Vzz_1e21_V_per_m2": 14.8, "asymmetry": 0.91, "Vzz_axis": "towards a neighbouring Sb", "isotope": "121Sb", "quadrupole_coupling_size_MHz": 194, "highest_NQR_line_MHz": 52.0}}}, "structure": {"cell": {"a": 12.962, "b": 6.17, "c": 6.1}, "sites": [["Yb", "4d", 0.1863, 0.005, 0.25], ["Cr", "4c", 0.5971, 0.25, 0], ["Sb", "4c", 0.9967, 0.25, 0], ["Sb", "4d", 0.2739, 0.4883, 0.25], ["Sb", "4d", 0.4306, 0.1188, 0.25]], "relaxed_in": "r²SCAN", "starting_structure": "a measured one from the Crystallography Open Database"}, "ground_state": {"method": "r²SCAN", "program": "dft", "energy_above_hull_meV_per_atom": 22, "magnetic_order": "antiferromagnetic"}, "notes_on_the_results": {"notes": ["In 10²¹ V/m², Vzz comes out as +3.3 (asymmetry 0.08) at Yb. That isn't given as a value, since the f shell may be partly filled, and this calculation can't be relied on for which of its orbitals are filled.", "By Löwdin's projections, Sb1's p orbital along the axis of Vzz holds 1.38 electrons, and the two across it 0.98 each on average; Sb2's p orbital along the axis of Vzz holds 0.99 electrons, and the two across it 1.29 each on average; Sb3's p orbital along the axis of Vzz holds 1.04 electrons, and the two across it 1.21 each on average. These counts move charge from anions to cations, so they compare only between sites with like neighbours, and to about 0.03 electron. In our tests such counts followed large changes of a gradient, but not always those of about 10%.", "At Cr, a coarser mesh of k-points may change the gradient by up to a quarter, or by 0.04 × 10²¹ V/m² where it is small.", "Where the asymmetry is near 1, Vzz's sign and axis say little.", "The remaining notes are on the crystal's structure and ground state.", "r²SCAN puts ytterbium's filled 4f states too high, which often closes a gap. In that functional the crystal's electrons nearly fill whole bands, so the real one may well be a semiconductor.", "Spin–orbit coupling takes the ground state's density of states at the Fermi level from 0.44 to 0.96 per eV per atom. So large a change may come from a sharp peak, and is then unreliable."]}, "run_times": {"this_property": ["r²SCAN single point with electric field gradients, 2 runs (40 atoms, spin-polarised): 3.3 min (50 k-points) and 14 min (100 k-points) on 16 vCPUs (AMD EPYC).", "r²SCAN single point (40 atoms, 98 k-points, spin-polarised): 11 min on 16 vCPUs (AMD EPYC).", "Together these used 7.4 vCPU-hours."]}}